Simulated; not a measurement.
{"material": "amorphous SiO₂/largely crystalline HfO₂ with an oxide layer of 50% Al and 50% Ga", "family": "dipole layers between amorphous silica and largely crystalline hafnia", "design": {"dopant": "Ga", "codopant": "Al", "share": 50}, "added_cations_1e14_per_cm2": {"Al": 3.63, "Ga": 3.63}, "method": "Learned potentials made this structure. NEP89 quenched the two films, and PET-MAD relaxed them, and then, with every mass set to 25 u, melted the middle of the stack at 5000 K, held it at 3200 K for 4.5 ps, cooled it to 1400 K in 9 ps and then to 100 K, and relaxed it. r²SCAN at 500 eV (PAW, Γ point, dipole correction) then relaxed it for up to 12 steps, towards 0.12 eV/Å. Atoms tagged 0 stayed where the potentials put them, and those tagged 2 moved as one body. The undoped stacks' and crystalline oxides' values were calculated beforehand in the DFT code, with the same PAW files. A threshold shift is the vacuum step of a blank, which is the same stack with a layer of HfO₂, less this stack's.", "check_against_measurements": "This method missed its check: for six elements, differences between mean shifts were 0.32 V off, where 0.25 was allowed and predicting no change gives 0.44. That supports a large change's direction, and not its size. The other quantities are unchecked. Measured with Al alone, in other stacks: +40 mV for each 10¹⁴/cm² (Suarez-Segovia et al., IEEE Electron Device Letters), and +0.12 V for 0.56 nm of its oxide (Zheng et al., IEEE Transactions on Electron Devices, 2022). No measured shift was compared for Ga.", "limits": "There is no silicon channel, gate metal or fixed charge, and the layer was put at the interface by hand. The potentials have no explicit long-range electrostatics. PET-MAD's energies favour large dipoles more than r²SCAN's do, so it probably exaggerates differences between layers. The slab's free faces can set its gap. The melt's height is fixed by an assumed volume for each oxide, which the added thickness mostly repeats.", "note": "This is one small glass. Its step scatters from glass to glass by 0.6 to 1.2 V, depending on the layer, so only the mean of many is a prediction. A state's shares are as the DFT code divides it among the atoms, and another division would give other shares.", "zero_of_the_shifts": "The blank only adds HfO₂ to HfO₂, which should shift nothing, yet its vacuum step lies 0.26 ± 0.05 V from that of the stack with no layer, for an unknown cause. So the zero of these shifts is unsure by about that much, and those from the blank were mostly more negative than the measured ones.", "threshold_shift_of_all_cells_V": {"mean": 0.173, "standard_error": 0.076, "cells": 128, "mean_from_the_stack_with_no_layer": 0.437}, "r2SCAN": {"vacuum_step_hafnia_less_silica_eV": -0.462, "slab_gap_eV": 4.064, "highest_filled_state_shares": {"O": 0.95, "Si": 0.01, "Hf": 0.02, "Al": 0.01, "Ga": 0.01}, "lowest_empty_state_shares": {"O": 0.56, "Si": 0.43, "Hf": 0.0, "Al": 0.0, "Ga": 0.0}, "threshold_shift_V": -1.444, "largest_force_left_eV_per_angstrom": 0.081, "dopants": {"Al": {"effective_coordination_number": 4.0, "oxygen_bond_angstrom": 1.774, "share_of_its_oxygens_on_Si": 0.38, "share_of_its_oxygens_on_Hf": 0.5}, "Ga": {"effective_coordination_number": 4.15, "oxygen_bond_angstrom": 1.853, "share_of_its_oxygens_on_Si": 0.19, "share_of_its_oxygens_on_Hf": 0.75}}, "Si_O_Si_bridges": 42, "oxygens_on_one_Si": 11, "O_O_bonds": 0}, "structure_from_the_learned_potentials": {"cell_angstrom": [10.5, 10.5, 29.0], "elements": "O O O O O Si O Si O O O O Si O Si O Si O Si O O O O Si O Si Si Si O Si O O O Si O Si Si O Si Si O O Si O O Si O Si O O O O O O O Si Si O O O O Si O O O O O O Si O O Si O Hf O O O O Hf Hf O O Hf O O Hf O O Hf O Hf O O O O O Hf O Hf O O O O O O O Hf O O O Hf Hf Hf O O Hf O Hf Hf O O O Hf Hf Hf O O O O O O Hf Hf Hf O O Hf O O O O O O Hf O Al Al O O O O O O O Ga Ga O O Ga Al Ga Al O O", "tags": "00010111010101100110000000010110111000000010110111001100010111111011110112222121121122112121222212112222122121122112121222111122211211121111121211111111111111111111", "positions_angstrom": [[1.98, 3.914, 8.154], [7.871, 2.614, 8.271], [5.545, 5.747, 6.776], [4.406, 7.531, 9.878], [4.013, 0.08, 6.195], [1.901, 0.098, 15.53], [3.27, 5.052, 10.587], [2.364, 2.934, 14.574], [9.98, 6.447, 5.394], [10.034, 2.297, 12.337], [4.756, 4.007, 8.543], [4.587, 0.593, 12.104], [0.583, 4.335, 8.883], [6.129, 9.278, 10.762], [3.378, 8.19, 10.964], [0.914, 9.46, 9.133], [7.845, 2.907, 6.656], [2.47, 1.625, 15.568], [1.958, 0.038, 9.725], [8.814, 4.104, 6.135], [8.344, 1.584, 5.821], [6.611, 7.559, 8.453], [1.002, 4.284, 5.74], [5.262, 9.753, 6.812], [1.362, 9.98, 6.619], [8.335, 0.04, 6.343], [10.143, 5.045, 6.234], [10.115, 0.93, 11.448], [5.351, 8.254, 6.188], [6.244, 3.657, 13.711], [9.793, 10.098, 12.25], [2.798, 0.661, 8.447], [9.547, 4.853, 13.044], [5.339, 9.646, 12.192], [2.996, 9.48, 15.75], [9.176, 7.733, 6.032], [5.084, 4.227, 6.974], [10.095, 8.07, 7.329], [2.203, 3.553, 6.566], [0.196, 9.522, 7.684], [6.27, 3.27, 6.406], [4.989, 9.603, 8.398], [4.019, 2.078, 12.177], [9.394, 0.018, 7.598], [8.96, 1.109, 10.273], [3.742, 3.824, 9.744], [2.123, 1.965, 6.26], [1.895, 5.726, 11.276], [6.208, 9.677, 13.509], [3.736, 2.471, 10.547], [6.756, 10.362, 6.683], [8.835, 9.25, 5.414], [2.05, 7.303, 10.992], [4.212, 8.441, 12.326], [10.26, 2.956, 9.056], [2.582, 0.539, 6.848], [6.294, 7.138, 6.905], [3.026, 9.69, 10.529], [7.734, 7.048, 6.224], [0.903, 10.469, 16.867], [8.399, 3.631, 10.803], [8.952, 3.516, 12.391], [7.676, 3.056, 13.288], [1.727, 5.535, 12.824], [1.106, 0.988, 10.706], [10.331, 5.324, 7.836], [2.696, 2.363, 13.045], [0.782, 5.064, 10.29], [8.786, 2.574, 9.621], [5.17, 3.083, 12.656], [3.7, 4.014, 6.157], [5.626, 8.501, 9.411], [7.166, 1.832, 17.907], [1.858, 7.269, 22.079], [5.356, 0.586, 23.606], [0.108, 0.899, 21.78], [5.355, 3.393, 23.544], [8.885, 4.751, 19.655], [8.859, 2.019, 22.074], [5.329, 0.878, 17.93], [1.915, 6.56, 16.022], [1.856, 0.586, 23.601], [3.687, 3.575, 19.434], [5.894, 10.252, 16.423], [5.36, 8.646, 23.552], [5.359, 7.27, 22.083], [0.031, 7.354, 18.004], [1.553, 9.919, 19.63], [3.609, 9.935, 23.178], [1.897, 7.46, 19.845], [0.11, 9.937, 23.176], [4.698, 7.738, 15.14], [3.608, 0.9, 21.786], [8.858, 5.834, 23.604], [5.353, 5.832, 23.606], [7.112, 8.678, 21.601], [0.389, 5.572, 14.349], [0.108, 6.152, 21.784], [9.414, 0.511, 16.986], [5.281, 7.539, 19.945], [1.856, 5.833, 23.599], [3.608, 6.153, 21.784], [1.854, 3.393, 23.539], [7.107, 6.154, 21.791], [3.416, 0.197, 18.275], [3.601, 3.423, 21.589], [0.105, 4.682, 23.168], [5.576, 9.905, 19.318], [0.108, 8.673, 21.598], [3.544, 5.007, 17.844], [0.087, 3.482, 19.45], [3.604, 4.683, 23.17], [5.357, 2.019, 22.077], [8.847, 2.264, 20.034], [1.878, 4.684, 19.668], [7.109, 9.936, 23.182], [5.362, 2.205, 19.93], [1.857, 2.018, 22.07], [7.169, 8.654, 19.461], [1.861, 8.644, 23.548], [8.856, 3.395, 23.542], [0.103, 3.424, 21.585], [1.743, 6.082, 18.131], [5.238, 6.27, 18.3], [0.008, 8.648, 19.487], [8.84, 7.514, 20.02], [7.106, 3.427, 21.591], [7.108, 0.904, 21.792], [8.86, 8.645, 23.556], [9.334, 6.059, 15.896], [1.123, 10.386, 14.17], [7.106, 4.684, 23.175], [7.242, 3.338, 19.438], [3.513, 9.002, 19.455], [0.191, 4.777, 17.827], [8.863, 0.587, 23.603], [8.942, 5.903, 17.97], [2.042, 2.219, 19.837], [7.121, 7.159, 18.077], [7.15, 7.778, 15.199], [7.679, 4.308, 17.541], [3.616, 8.677, 21.596], [0.079, 1.856, 18.176], [8.859, 7.272, 22.084], [6.224, 5.259, 13.609], [4.517, 3.986, 16.376], [10.238, 9.467, 13.796], [5.527, 5.47, 16.449], [3.621, 7.668, 17.842], [3.528, 3.953, 14.996], [0.976, 3.723, 14.764], [8.902, 1.921, 15.792], [8.841, 9.737, 18.643], [4.373, 2.697, 17.596], [5.951, 6.395, 14.932], [1.677, 0.898, 18.506], [9.261, 9.593, 15.43], [10.239, 7.678, 13.928], [7.548, 2.911, 16.356], [5.921, 9.113, 15.119], [8.949, 7.741, 15.273], [3.171, 7.799, 16.01], [6.032, 3.163, 15.303], [5.522, 4.736, 19.501]]}, "structure_after_r2SCAN": {"cell_angstrom": [10.5, 10.5, 29.0], "elements": "O O O O O Si O Si O O O O Si O Si O Si O Si O O O O Si O Si Si Si O Si O O O Si O Si Si O Si Si O O Si O O Si O Si O O O O O O O Si Si O O O O Si O O O O O O Si O O Si O Hf O O O O Hf Hf O O Hf O O Hf O O Hf O Hf O O O O O Hf O Hf O O O O O O O Hf O O O Hf Hf Hf O O Hf O Hf Hf O O O Hf Hf Hf O O O O O O Hf Hf Hf O O Hf O O O O O O Hf O Al Al O O O O O O O Ga Ga O O Ga Al Ga Al O O", "tags": "00010111010101100110000000010110111000000010110111001100010111111011110112222121121122112121222212112222122121122112121222111122211211121111121211111111111111111111", "positions_angstrom": [[1.98, 3.914, 8.154], [7.871, 2.614, 8.271], [5.545, 5.747, 6.776], [4.364, 7.518, 9.808], [4.013, 0.08, 6.195], [2.173, -0.268, 15.376], [3.339, 5.005, 10.567], [2.565, 2.636, 14.536], [9.98, 6.447, 5.394], [10.218, 2.228, 12.273], [4.756, 4.007, 8.543], [4.729, 0.437, 11.983], [0.583, 4.335, 8.883], [6.229, 9.146, 10.709], [3.394, 8.142, 10.964], [0.914, 9.46, 9.133], [7.845, 2.907, 6.656], [2.66, 1.292, 15.486], [1.989, 0.005, 9.714], [8.814, 4.104, 6.135], [8.344, 1.584, 5.821], [6.611, 7.559, 8.453], [1.002, 4.284, 5.74], [5.262, 9.753, 6.812], [1.362, 9.98, 6.619], [8.335, 0.04, 6.343], [10.143, 5.045, 6.234], [10.191, 0.857, 11.412], [5.351, 8.254, 6.188], [6.461, 3.368, 13.579], [9.915, 10.009, 12.206], [2.798, 0.661, 8.447], [9.719, 4.707, 13.073], [5.467, 9.507, 12.136], [3.323, 9.153, 15.541], [9.176, 7.733, 6.032], [5.084, 4.227, 6.974], [10.095, 8.07, 7.329], [2.203, 3.553, 6.566], [0.196, 9.522, 7.684], [6.27, 3.27, 6.406], [4.989, 9.603, 8.398], [4.15, 1.905, 12.098], [9.394, 0.018, 7.598], [9.0, 1.071, 10.268], [3.791, 3.759, 9.757], [2.123, 1.965, 6.26], [1.974, 5.65, 11.276], [6.395, 9.535, 13.403], [3.815, 2.386, 10.509], [6.756, 10.362, 6.683], [8.835, 9.25, 5.414], [2.081, 7.24, 11.06], [4.3, 8.347, 12.282], [10.26, 2.956, 9.056], [2.582, 0.539, 6.848], [6.294, 7.138, 6.905], [3.013, 9.638, 10.546], [7.734, 7.048, 6.224], [1.21, 10.012, 16.726], [8.478, 3.598, 10.817], [9.121, 3.413, 12.364], [7.899, 2.763, 13.214], [1.942, 5.33, 12.803], [1.158, 0.985, 10.655], [10.331, 5.324, 7.836], [2.84, 2.124, 12.984], [0.83, 5.042, 10.291], [8.804, 2.539, 9.621], [5.35, 2.855, 12.544], [3.7, 4.014, 6.157], [5.614, 8.465, 9.381], [7.666, 1.386, 17.654], [2.328, 6.747, 21.843], [5.826, 0.064, 23.371], [0.578, 0.378, 21.545], [5.825, 2.871, 23.309], [9.317, 4.274, 19.495], [9.329, 1.497, 21.838], [5.76, 0.476, 17.797], [2.271, 6.224, 15.843], [2.326, 0.064, 23.366], [4.131, 3.136, 19.229], [6.304, 9.832, 16.313], [5.829, 8.124, 23.317], [5.829, 6.748, 21.848], [0.484, 6.962, 17.812], [2.013, 9.474, 19.424], [4.079, 9.413, 22.943], [2.362, 7.0, 19.629], [0.58, 9.415, 22.941], [5.028, 7.414, 14.924], [4.077, 0.379, 21.551], [9.328, 5.312, 23.368], [5.823, 5.311, 23.371], [7.582, 8.156, 21.366], [0.666, 5.334, 14.357], [0.578, 5.631, 21.549], [9.713, 0.248, 16.869], [5.728, 7.082, 19.727], [2.326, 5.311, 23.364], [4.077, 5.631, 21.548], [2.324, 2.872, 23.304], [7.577, 5.632, 21.556], [3.861, -0.236, 18.076], [4.071, 2.901, 21.354], [0.575, 4.16, 22.933], [6.011, 9.467, 19.151], [0.577, 8.152, 21.363], [3.979, 4.601, 17.662], [0.541, 3.06, 19.236], [4.074, 4.161, 22.935], [5.826, 1.497, 21.842], [9.302, 1.763, 19.788], [2.326, 4.227, 19.459], [7.579, 9.414, 22.947], [5.843, 1.723, 19.692], [2.326, 1.496, 21.835], [7.608, 8.231, 19.254], [2.331, 8.122, 23.312], [9.326, 2.873, 23.307], [0.573, 2.902, 21.35], [2.17, 5.674, 17.947], [5.682, 5.835, 18.107], [0.439, 8.257, 19.264], [9.291, 7.009, 19.754], [7.576, 2.905, 21.356], [7.578, 0.382, 21.557], [9.329, 8.124, 23.32], [9.634, 5.814, 15.824], [1.408, 10.063, 14.003], [7.576, 4.162, 22.94], [7.71, 2.877, 19.226], [3.965, 8.559, 19.249], [0.596, 4.409, 17.659], [9.332, 0.065, 23.368], [9.354, 5.542, 17.888], [2.505, 1.745, 19.616], [7.539, 6.771, 17.848], [7.479, 7.49, 14.908], [8.072, 3.934, 17.37], [4.086, 8.155, 21.361], [0.548, 1.493, 17.938], [9.329, 6.75, 21.848], [6.474, 4.958, 13.411], [4.883, 3.618, 16.216], [10.453, 9.244, 13.67], [5.902, 5.122, 16.224], [4.062, 7.273, 17.614], [3.786, 3.596, 14.922], [1.21, 3.471, 14.741], [9.315, 1.632, 15.594], [9.253, 9.333, 18.506], [4.799, 2.283, 17.405], [6.298, 6.096, 14.74], [2.111, 0.452, 18.272], [9.517, 9.344, 15.322], [10.518, 7.456, 13.82], [7.918, 2.59, 16.115], [6.233, 8.793, 14.946], [9.255, 7.488, 15.183], [3.527, 7.472, 15.823], [6.314, 2.831, 15.161], [5.964, 4.279, 19.294]]}, "run_times": ["melt and quench of 2 cells with the learned potential PET-MAD, 64 runs (164 atoms): 2,013 to 5,082 s each on 4 vCPUs (AMD EPYC, Intel Xeon).", "r²SCAN relaxation, 128 runs (164 atoms): 107 to 628 s each on 16 vCPUs (AMD EPYC, Intel Xeon).", "HSE06 single point, 4 runs (164 atoms): 346 to 918 s each on 16 vCPUs (AMD EPYC, Intel Xeon)."]}